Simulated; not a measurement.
{"formula": "Sr2SeAt2", "space_group": "P-3m1", "property": "relaxed structure and formation energy", "method": {"name": "r²SCAN+rVV10", "program": "our DFT code", "known_error": "On layered crystals in our tests, it missed measured formation enthalpies by 0.08 eV per atom and volumes by 1.9% on average."}, "notes": ["A learned potential took the relaxation's first steps, and DFT finished it. No distortion of lower symmetry was looked for, except any that an order of spins or orbitals brings, so the crystal may be unstable against one.", "The values with spin–orbit coupling rest on a further run, with no atom moved. All the others leave it out. In our tests on six compounds, our DFT code and VASP differed by 0.01 eV per atom on average in the coupling's effect on the formation energy.", "The hull is built from a list of measured and predicted phases of these elements, in the same method. Most of those were relaxed by a learned potential and then loosely by DFT, which in a few left the potential's cell as it was.", "Our list of phases has no other structure of this formula, so none was compared.", "Nearly all the compounds of At from which the hull is built are copies of like elements' compounds, so a missing competing phase is likelier than usual.", "Spin–orbit coupling, left out unless a result names it, is strong in At. In our r²SCAN tests it raised four astatides' formation energies by 0.2 eV per At atom, lowered KAtF₄'s by as much, and narrowed the astatides' gaps by up to 0.9 eV.", "Astatine has no stable isotope, so this crystal is radioactive.", "The gap in r²SCAN+rVV10 is typically 20 to 30% too narrow, by our tests.", "With spin–orbit coupling a gap in r²SCAN+rVV10 is usually too narrow, so it needn't be nearer the real one than the gap without."], "structure": {"cell": {"a": 4.58, "c": 11.039}, "sites": [["Sr", "2d", "1/3", "2/3", 0.1585], ["Se", "1a", 0, 0, 0], ["At", "2d", "1/3", "2/3", 0.6571]], "relaxed_in": "r²SCAN+rVV10", "before_relaxation": {"source": "a guess, made by putting other elements into another crystal's structure, with its cell estimated from like compounds, by learned potentials and a fit to DFT's volumes", "space_group": "P-3m1", "cell": {"a": 4.538, "c": 11.404}, "sites": [["Sr", "2d", "1/3", "2/3", 0.1532], ["Se", "1a", 0, 0, 0], ["At", "2d", "1/3", "2/3", 0.6577]]}}, "values": {"formation_energy_eV_per_atom": -1.937, "energy_above_hull_meV_per_atom": 20, "band_gap_eV": 2.94, "gap_is_direct": false, "least_direct_gap_eV": 3.42, "density_g_per_cm3": 5.58, "volume_Å3_per_atom": 40.11, "magnetic_order": "none", "formation_energy_with_spin_orbit_eV_per_atom": -1.848, "band_gap_with_spin_orbit_eV": 2.15, "least_direct_gap_with_spin_orbit_eV": 2.64, "dimensions_of_bonding": 2, "is_polar": false, "nearest_neighbours_Å": {"Sr–Se": 3.17, "Sr–At": 3.34}, "neighbours": {"Sr": "3 Se at 3.17 Å and 3 At at 3.34 Å [SrSe₃At₃ octahedron]", "Se": "6 Sr at 3.17 Å", "At": "3 Sr at 3.34 Å"}, "lowest_mixture_of_other_formulas": [{"formula": "SrAt2", "space_group": "P-3m1", "share_of_atoms": 0.6, "formation_energy_eV_per_atom": -1.669, "structure_is_by_analogy": true}, {"formula": "SrSe", "space_group": "Fm-3m", "share_of_atoms": 0.4, "formation_energy_eV_per_atom": -2.388, "structure_is_from": "the Materials Project"}], "energy_above_that_mixture_meV_per_atom": 20}, "notes_on_the_results": {"notes": ["Through its 3 Se, Sr shares edges with 3 Sr, and corners with 9 Sr (Sr–Se–Sr 92 to 180°). That count leaves out At.", "The strongest bonds, judged by their lengths, form layers, and the shortest contact between those is At–At at 4.36 Å.", "The formation energy is relative to fcc Sr (ferromagnetic in r²SCAN+rVV10, unlike the real metal; the moments lower that metal by about 8 meV per Sr atom), trigonal Se and solid At₂ (a calculated form, as the solid has never been made).", "The relaxed crystal is itself among the listed phases, one built by analogy with a form of Sr₂SeI₂.", "No moments survive from a start with parallel spins.", "The band gap is indirect, from Γ to M. The least direct gap lies at Γ."]}, "run_times": {"relaxation_and_ground_state": ["The learned potential PET-MAD, first guess at the structure, which DFT may not use (5 atoms): 10 s on 4 vCPUs (AMD EPYC).", "Our DFT code, r²SCAN+rVV10 single point, 2 runs (5 atoms): 14 s (36 k-points) and 23 s (50 k-points, spin-polarised) on 4 vCPUs (Intel Xeon).", "Our DFT code, r²SCAN+rVV10 relaxation (5 atoms, 50 k-points, 18 steps): 2.7 min on 4 vCPUs (Intel Xeon).", "Our DFT code, r²SCAN+rVV10 relaxation (5 atoms, 243 k-points, 5 steps): 28 s on 16 vCPUs (Intel Xeon).", "Our DFT code, r²SCAN+rVV10 single point with band energies, 3 runs (5 atoms, 50 k-points): from 14 s (bands at 11 k-points) to 21 s (bands at 52 k-points) on 4 vCPUs (Intel Xeon), summing to 51 s.", "Our DFT code, r²SCAN+rVV10+SOC single point with band energies (5 atoms, 36 k-points, bands at 8 k-points): 58 s on 4 vCPUs (Intel Xeon).", "Our DFT code, r²SCAN+rVV10+SOC single point with band energies (5 atoms, 36 k-points, with a search for the band edges over many further k-points): 2.1 min on 16 vCPUs (Intel Xeon).", "Together these used 62 vCPU-minutes."]}}